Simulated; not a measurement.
{"formula": "LuC2", "space_group": "I4/mmm", "property": "plasma frequency and Fermi velocity", "method": {"name": "r²SCAN", "program": "The DFT code and BoltzTraP2 26.3.1", "known_error": "In our tests on 28 metals, its plasma frequencies missed the measured ones by 13% in the median and were mostly too high, most of all in the magnets Fe and FeSn, at 1.7 and 2.6 times the measured."}, "notes": ["BoltzTraP2 interpolated the bands from 452 irreducible k-points. The sums over the Fermi surface are at 300 K, without spin–orbit coupling. The plasma frequency is Drude's, unscreened. All electrons are taken to have one mean free path λ, which isn't calculated. Correlations that make electrons heavier are left out."], "caution": "The crystal's structure or ground state is in some doubt; see the notes after the results.", "structure": {"cell": {"a": 3.557, "c": 6.021}, "sites": [["Lu", "2a", 0, 0, 0], ["C", "4e", 0, 0, 0.3922]], "relaxed_in": "r²SCAN", "starting_structure": "a calculated one from the Materials Project"}, "values": {"plasma_frequency_eV": 7.27, "rms_fermi_velocity_1e5_m_per_s": 10.8, "resistivity_times_mean_free_path_1e-16_ohm_m2": 10.3, "lowest_plasma_frequency_eV": 6.84, "highest_plasma_frequency_eV": 8.06, "resistivity_times_mean_free_path_along_best_axis_1e-16_ohm_m2": 8.37, "resistivity_times_mean_free_path_along_worst_axis_1e-16_ohm_m2": 11.7}, "ground_state": {"method": "r²SCAN", "program": "dft", "energy_above_hull_meV_per_atom": 102, "magnetic_order": "none"}, "notes_on_the_results": {"notes": ["The plasma frequency is 6.84 eV in the ab plane and 8.06 along c, with a root mean square of 7.27. On their own k-mesh, these sums have 0.22 states per eV and atom at the Fermi level.", "The resistivity times λ is 11.7 × 10⁻¹⁶ Ω m² in the ab plane and 8.37 along c, with a harmonic mean of 10.3.", "The remaining notes are on the crystal's structure and ground state.", "Learned potentials relaxed some other structures of this formula and put them higher, and DFT didn't calculate them, so one may still be lower."]}, "run_times": {"this_property": ["r²SCAN single point with band energies, 3 runs (3 atoms, 1,152 k-points): from 6 s (bands at 183 k-points) to 11 s (bands at 452 k-points) on 4 vCPUs (AMD EPYC), summing to 26 s.", "BoltzTraP2, band interpolation and Boltzmann transport, 2 runs (3 atoms, 3 bands): 7 s (183 irreducible k-points) and 7 s (452 irreducible k-points) on 4 vCPUs.", "Together these used 2.7 vCPU-minutes."]}}